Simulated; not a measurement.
{"formula": "LaS", "space_group": "Fm-3m", "property": "the optical frequencies, with the atoms that move in each", "method": {"name": "lattice dynamics at Γ, starting from the crystal as relaxed in r²SCAN", "program": "our DFT code", "run_in": "r²SCAN", "as_run": ["Our DFT code calculated the vibrations at Γ by perturbation theory in r²SCAN, for the relaxed crystal."], "in_general": "The harmonic frequencies at the zone centre of the primitive cell are calculated in the ground state's own method and magnetic order, for a metal or an insulator. They leave out the longitudinal shift, anharmonicity and the rest of the zone, so they can't show that a crystal is stable. Against 15 or more crystals' measurements, r²SCAN's and HSE06's highest frequency was typically 2 or 3% off, more if soft. Our DFT code gives the force constants, or VASP the forces on displaced atoms, from which our own scripts take them. The scripts impose the crystal's symmetry and the acoustic sum rule, and find the modes."}, "notes": ["Our DFT code calculated the vibrations at Γ by perturbation theory in r²SCAN, for the relaxed crystal."], "structure": {"cell": {"a": 5.888}, "sites": [["La", "4a", 0, 0, 0], ["S", "4b", 0.5, 0.5, 0.5]], "relaxed_in": "r²SCAN", "starting_structure": "a measured one from the Crystallography Open Database"}, "values": {"lowest_optical_vibration_at_Γ_in_cm⁻¹": 258, "highest_vibration_at_Γ_without_the_longitudinal_shift_in_cm⁻¹": 258}, "notes_on_the_results": {"notes": ["Optical vibrations at Γ in cm⁻¹: 258 (×3). Its kinetic energy is 81% S and 19% La.", "Each element's frequency in cm⁻¹, if one of its atoms moved in every primitive cell, all in step, with the other atoms held, as a root mean square over sites and directions: La 112 and S 233. The root mean square of all the frequencies at Γ, with the three acoustic ones as zero, is 182 cm⁻¹."]}, "run_times": {"this_calculation": ["Our DFT code, r²SCAN DFPT Γ-point phonons with their ground state (2 atoms, 16×16×16 k-mesh): 17 s on 16 vCPUs (Intel Xeon)."]}}